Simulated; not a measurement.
{"subject": "Diffusion of one Cu adatom on Cu(100) with Co in a quarter of its top layer", "series": ["Adatoms on Cu(100) with Co in a quarter of its top layer, in which the adatom changes", "Cu adatoms on Cu(100), with a solute in a quarter of its top layer, in which the solute changes"], "substrate": "The cell has Co₄Cu₇₆ and one adatom, in 10.08 × 10.08 Å at 90°, and is 22.6 Å high. It was cut from the fcc crystal (a = 3.564 Å in PBEsol), with close-packed rows along x, and its lowest 32 atoms are held. The added element's arrangement is a chosen model, p(2×2), and wasn't compared with others, such as mixed, clustered or misfitted ones. In PBEsol the slab's moments of over 0.3 μB are of both signs. The clean slab was relaxed in each semilocal method, also from one random shake, which found nothing lower by over 0.02 eV. No other reconstruction was tried, whatever the real face does.", "method": {"PBEsol": "Plane-wave PAW in the DFT code, with a cutoff of 420 eV (the middle of a smooth one), 3 × 3 k-points centred on Γ, Gaussian smearing of 0.15 eV extrapolated to zero, and a dipole correction. Spin is collinear, with a free moment. Each site and saddle is converged to 0.03 eV/Å on DFT's own forces, and each saddle's DFT curvature along its path is negative or nearly zero, unless a doubt says otherwise. Forces had an SCF tolerance of 1e-6 eV an atom, which is looser than the default. Each energy had the default, and the program's search for lower electronic states. In a magnetic slab that search keeps the order of the slab's moments.", "r²SCAN+rVV10": "Converged in the same way at its own lattice constant (-0.1%), with a cutoff of 510 eV. Its points began at PBEsol's, and it had no search of its own for other sites or paths.", "RPBE": "Converged in the same way at its own lattice constant (+3.1%), with a cutoff of 420 eV. Its points began at PBEsol's, and it had no search of its own for other sites or paths.", "search": "The learned potential PET-OMat-S v1.0.0 and then PET-MAD-S v1.6.0, corrected to this case's 27 PBEsol points, proposed the structures. From 15 unlike places it found 2 sites and traced 2 paths between sites, and 6 exchanges with one surface atom, of which DFT followed the lowest if it came within about 0.6 eV of the hops. Every energy here is DFT's, but which sites a saddle joins, and the stability of each point in other directions, rest on that corrected potential.", "left_out": "The energies have no zero-point or thermal part, and no spin–orbit coupling. The cell is neutral, and the surface has no defects but those named."}, "known_errors": ["No measurement on a strained, capped, alloyed or partly covered metal was compared. Against 87 measured barriers on flat faces, mostly of metals, r²SCAN+rVV10's median error is 26% (0.08 eV), more often too high than too low, which misses our mark of 20%. Between cases that share an adatom or a substrate and differ by over 0.1 eV, it has the right order in 169 of 186 pairs, with a mean error of 47% of the mean difference. The measurements have errors too, and those of different laboratories sometimes differ severalfold. On the 67 that all three have, the median errors are 25% in r²SCAN+rVV10, 26% in PBEsol and 19% in RPBE.", "Against 26 measured adsorption energies of metal atoms, nearly all on metals, r²SCAN+rVV10's median error is 26% (0.53 eV; always guessing the measured median gives 15%), and it binds too strongly in 21. That misses our mark of 10%.", "A harder search from other starts, begun on another potential, was made for 24 random cases of this sort. It changed none of 31 barriers by over 0.03 eV, and 2 more had a value in only one of the searches. Rearranged structures are only met by chance, and it met one over 0.1 eV below the usual search's lowest in 1 of those cases. In one its lowest site was 1.6 eV (20%) higher.", "In 15 random cases on flat metals, two more layers with a finer k-mesh and more vacuum changed barriers by a mean of 0.01 eV (2% of their mean size) and at most 0.03 eV, and adsorption energies by a mean of 0.04 eV (1% or less of their mean size) and at most 0.14 eV. In 1 case the larger cell gave no barrier. In one more the two cells' lowest sites were unlike structures, 2.8 eV apart.", "In 11 random cases on flat metals, a wider cell changed barriers by a mean of 0.01 eV (3% of their mean size) and at most 0.07 eV, and adsorption energies by a mean of 0.04 eV (1% of their mean size) and at most 0.11 eV. In one more the two cells' lowest sites were unlike structures, 1.1 eV apart."], "meanings": "An adsorption energy is from the clean slab and the free atom, and is negative where the atom binds. A barrier for hopping is the highest saddle on the lowest route that was found from the adatom's lowest site to a copy of it, less that site's energy. A structure counts as rearranged, and not as a site, if an atom of the slab has left its place, or if the adatom lies over 2 Å below where it would touch the slab from above (by covalent radii). In an exchange the adatom takes a surface atom's place, and that atom becomes the adatom. Its barrier also counts from the lowest site.", "energies_eV": {"barrier for hopping, in the easiest direction": {"PBEsol": 0.719, "r²SCAN+rVV10": 0.609, "RPBE": 0.578}, "barrier for exchange with a surface atom": {"PBEsol": 0.814, "r²SCAN+rVV10": 0.934, "RPBE": 0.711}, "adsorption energy": {"PBEsol": -3.49, "r²SCAN+rVV10": -3.447, "RPBE": -2.583}}, "agreement_between_methods": ["The barrier for hopping spans 0.141 eV among these 3 methods, or 22% of their mean size.", "The adsorption energy spans 0.907 eV among these 3 methods, or 29% of their mean size.", "Of the easiest hop and exchange, the easiest hop is lower in PBEsol, r²SCAN+rVV10 and RPBE.", "They agree on the sign of each energy that more than one of them gives."], "rates_per_second": {"about": "At 25, 100, 250 and 400 °C, for crossing one copy of that saddle from the site that its barrier counts from, by transition-state theory with no tunnelling or recrossing. Every method takes PBEsol's prefactors, which treat the adatom alone, on a held slab, as a quantum harmonic oscillator. The prefactors haven't been checked against measurements, and an error of 0.1 eV in a barrier changes a rate 49-fold at 25 °C and 5.6-fold at 400 °C.", "hopping, in the easiest direction": {"prefactor": "3.8e12, 3.7e12, 3.7e12, 3.7e12 (from vibrations of 3.9, 4.0 and 5.2 THz at the site, and 3.8 and 5.7 THz across the saddle)", "PBEsol": "2.6e0, 7.3e2, 4.4e5, 1.5e7", "r²SCAN+rVV10": "1.9e2, 2.2e4, 5.1e6, 1.0e8", "RPBE": "6.4e2, 5.8e4, 1.0e7, 1.8e8", "fastest_over_slowest": "2.4e2, 80, 23, 11"}, "exchange with a surface atom": {"prefactor": "3.8e12, 3.7e12, 3.7e12, 3.7e12 (assumed to be that for hopping in the easiest direction, so these rates may be tenfold off or more)", "PBEsol": "6.5e-2, 3.8e1, 5.4e4, 3.0e6", "r²SCAN+rVV10": "6.1e-4, 9.1e-1, 3.7e3, 3.8e5", "RPBE": "3.6e0, 9.3e2, 5.3e5, 1.8e7", "fastest_over_slowest": "5.9e3, 1.0e3, 1.4e2, 47"}}, "routes_in_PBEsol": {"barrier for hopping, in the easiest direction": "Routes of this height span the whole plane. On the corrected potential one of them has 4 moves, of 2.6, 2.6, 2.5 and 2.5 Å, and advances by (-5.0, -5.0) Å.", "barrier for exchange with a surface atom": "On the corrected potential the Cu atom that is pushed out ends 3.6 Å from where the adatom was."}, "sites_and_saddles_in_PBEsol": {"lowest site": {"place": "a fourfold hollow", "nearest_neighbours_A": "1 Co at 2.36, 2 Cu at 2.38, 1 Cu at 2.40", "height_over_the_clean_slab's_outermost_atom_A": 1.54, "most_displaced_atom_of_the_slab": "Cu, by 0.06 Å", "adatom's_Bader_charge_e": -0.03, "adatom's_Hirshfeld_moment_muB_along_the_top_layer's": -0.04, "change_in_the_work_function_eV": -0.15, "atoms_around_the_adatom_A": "Cu 0.00 0.00 0.00; Co 1.24 1.24 -1.57; Cu 1.26 -1.34 -1.51; Cu -1.34 1.26 -1.51; Cu -1.32 -1.32 -1.51; Cu -0.03 -0.03 -3.26; Cu -0.03 2.48 -3.27; Cu 2.48 -0.03 -3.27; Cu -0.03 -2.55 -3.27; Cu -2.55 -0.03 -3.27"}, "saddle of the hop": {"energy_over_the_lowest_site_eV": 0.719, "place": "a bridge", "nearest_neighbours_A": "1 Cu at 2.27, 1 Cu at 2.29", "height_over_the_clean_slab's_outermost_atom_A": 1.79, "most_displaced_atom_of_the_slab": "Cu, by 0.10 Å", "adatom's_Bader_charge_e": 0.02, "adatom's_Hirshfeld_moment_muB_along_the_top_layer's": 0.0, "change_in_the_work_function_eV": -0.25, "adatom's_rough_share_of_the_motion_along_the_path": 0.93, "atoms_around_the_adatom_A": "Cu 0.00 0.00 0.00; Cu 0.00 1.29 -1.86; Cu 0.00 -1.36 -1.84; Co 2.48 1.20 -1.80; Co -2.49 1.20 -1.80; Cu -2.50 -1.30 -1.75; Cu 2.50 -1.30 -1.75; Cu 1.27 -0.04 -3.55; Cu -1.27 -0.04 -3.55; Cu 0.00 3.76 -1.80"}, "saddle of the exchange": {"energy_over_the_lowest_site_eV": 0.814, "nearest_neighbours_A": "1 Co at 2.26, 1 Cu at 2.28, 1 Cu at 2.29, 1 Cu at 2.51, 1 Cu at 2.58", "height_over_the_clean_slab's_outermost_atom_A": 0.87, "most_displaced_atom_of_the_slab": "Cu, by 1.43 Å, with its neighbours 1 Co at 2.26, 1 Cu at 2.28, 1 Cu at 2.29, 1 Cu at 2.51, 1 Cu at 2.58 Å", "adatom's_Bader_charge_e": -0.06, "adatom's_Hirshfeld_moment_muB_along_the_top_layer's": -0.05, "change_in_the_work_function_eV": 0.05, "adatom's_rough_share_of_the_motion_along_the_path": 0.49, "atoms_around_the_adatom_A": "Cu 0.00 0.00 0.00; Co -0.88 1.85 -0.94; Cu -1.57 -1.65 0.00; Cu 1.89 -0.95 -0.88; Cu 1.70 1.65 -0.83; Cu 0.43 0.39 -2.51; Cu -2.05 0.45 -2.56; Cu 0.48 -2.10 -2.57; Cu -3.46 -0.71 -0.88; Co -0.69 -3.50 -0.94; Cu -2.00 -2.04 -2.51; Cu -3.35 1.76 -0.89; Cu 1.78 -3.41 -0.89; Cu 0.47 2.93 -2.63; Cu 2.97 0.43 -2.63"}, "other site 1": {"energy_over_the_lowest_site_eV": 0.0, "place": "a fourfold hollow", "nearest_neighbours_A": "1 Co at 2.36, 2 Cu at 2.38, 1 Cu at 2.40", "height_over_the_clean_slab's_outermost_atom_A": 1.54, "most_displaced_atom_of_the_slab": "Cu, by 0.06 Å", "adatom's_Bader_charge_e": -0.03, "adatom's_Hirshfeld_moment_muB_along_the_top_layer's": -0.04, "change_in_the_work_function_eV": -0.16, "atoms_around_the_adatom_A": "Cu 0.00 0.00 0.00; Co 1.24 1.24 -1.57; Cu -1.34 1.26 -1.51; Cu 1.26 -1.34 -1.51; Cu -1.32 -1.32 -1.51; Cu -0.03 -0.03 -3.26; Cu -0.04 2.48 -3.28; Cu 2.48 -0.04 -3.28; Cu -2.55 -0.03 -3.28; Cu -0.03 -2.55 -3.28"}}, "clean_surface": {"work_function_eV": {"PBEsol": 4.7, "r²SCAN+rVV10": 4.6, "RPBE": 4.33}, "top_layer's_d_band_centre_from_the_Fermi_level_eV": {"PBEsol": {"Co": -1.08, "Cu": -2.32}}, "largest_Hirshfeld_moment_of_an_atom_muB": {"PBEsol": 1.63, "r²SCAN+rVV10": 1.94, "RPBE": 1.81}}, "free_atom": {"moment_muB": {"PBEsol": 1.0, "r²SCAN+rVV10": 1.0, "RPBE": 1.0}}, "run_times": ["r²SCAN+rVV10 relaxation of a bulk metal in the DFT code (1 atoms): 8 s on 8 vCPUs (AMD EPYC).", "r²SCAN+rVV10 relaxation of a clean slab (80 atoms): 1,371 s on 16 vCPUs (AMD EPYC).", "PBEsol relaxation of a bulk metal in the DFT code (1 atoms): 7 s on 8 vCPUs (AMD EPYC).", "PBEsol relaxation of a clean slab, 2 runs (80 atoms): 58 to 667 s each on 16 vCPUs (AMD EPYC).", "search for sites and paths on the learned potential PET-OMat-S v1.0.0 (81 atoms): 130 s on 8 vCPUs (AMD EPYC).", "PBEsol single points that steer the search in the DFT code, 9 runs (81 atoms): 68 to 139 s each on 16 vCPUs (AMD EPYC).", "search for sites and paths on the learned potential PET-MAD-S v1.6.0, corrected to the DFT points so far, 4 runs (81 atoms): 225 to 366 s each on 8 vCPUs (AMD EPYC, Intel Xeon).", "PBEsol points that settle a minimum, and its search for lower states, in the DFT code, 2 runs (81 atoms): 475 to 490 s each on 16 vCPUs (AMD EPYC).", "PBEsol points that settle a saddle, and its search for lower states, in the DFT code, 3 runs (81 atoms): 560 to 586 s each on 16 vCPUs (AMD EPYC).", "PBEsol single point of a clean slab, with the search for lower states, in the DFT code (80 atoms): 633 s on 16 vCPUs (AMD EPYC).", "PBEsol states of a free atom in the DFT code (1 atoms): 11 s on 8 vCPUs (AMD EPYC).", "PBEsol single points for the adatom's vibrations in the DFT code, 2 runs (81 atoms): 281 to 334 s each on 16 vCPUs (AMD EPYC).", "r²SCAN+rVV10 single point of a clean slab, with the search for lower states, in the DFT code (80 atoms): 1,351 s on 16 vCPUs (AMD EPYC).", "r²SCAN+rVV10 states of a free atom in the DFT code (1 atoms): 30 s on 8 vCPUs (AMD EPYC).", "r²SCAN+rVV10 points that settle a minimum, and its search for lower states, in the DFT code, 2 runs (81 atoms): 1,301 to 1,465 s each on 16 vCPUs (AMD EPYC).", "r²SCAN+rVV10 points that settle a saddle, and its search for lower states, in the DFT code, 2 runs (81 atoms): 1,495 to 1,599 s each on 16 vCPUs (AMD EPYC).", "RPBE relaxation of a bulk metal in the DFT code (1 atoms): 6 s on 8 vCPUs (AMD EPYC).", "RPBE relaxation of a clean slab, 2 runs (80 atoms): 43 to 813 s each on 16 vCPUs (AMD EPYC).", "RPBE single point of a clean slab, with the search for lower states, in the DFT code (80 atoms): 840 s on 16 vCPUs (AMD EPYC).", "RPBE states of a free atom in the DFT code (1 atoms): 11 s on 8 vCPUs (AMD EPYC).", "RPBE points that settle a minimum, and its search for lower states, in the DFT code, 2 runs (81 atoms): 637 to 736 s each on 16 vCPUs (AMD EPYC).", "RPBE points that settle a saddle, and its search for lower states, in the DFT code, 2 runs (81 atoms): 730 to 775 s each on 16 vCPUs (AMD EPYC)."]}